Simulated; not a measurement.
{"series": "Loss of Me-amd from Ga(Me-amd)Z2 as a radical, in the gas", "what_changes": "the ligand Z, which stays", "about": "These values are gathered from the members' own records, and the series may have further members that aren't given here. A pair of members is compared in the methods that have both. The methods disagree on it if two put it in opposite orders, each by more than any stated margin, and it's otherwise too close to tell if one is within that margin. Signs are counted likewise. A percentage is null where the mean size is within the margin. Agreement between methods doesn't show that they're right.", "quantities": [{"quantity": "the reaction's enthalpy at 298 K, in kJ/mol", "methods_and_checks": ["Single points, in Gaussian bases, on PBE0-D3(BJ) structures, with shared vibrational and spin–orbit terms. CCSD(T) is in a triple-zeta basis, with MP2's correction to quadruple zeta. A member may never have been made. The check that follows covers only the members that are marked as within it. On 36 measured main-group bond enthalpies (nearly all to H, halogens or alkyls, and none of them to Ga or In), ωB97M-V is off by a mean of 10 kJ/mol (3.1%), and passes the marks that were set beforehand."], "members": [{"member": "GaMe2(Me-amd) (Z = Me)", "note": "The DFT code warned of Me-amd in CCSD(T) (reference not lowest), so that method's value is less sure.", "ωB97M-V": 401.8, "PBE0-D3(BJ)": 391.0, "r²SCAN-D4": 382.9, "ωB97M(2)": 414.8, "CCSD(T)": 414.5}, {"member": "GaCl2(Me-amd) (Z = Cl)", "note": "The DFT code warned of Me-amd in CCSD(T) (reference not lowest), so that method's value is less sure.", "ωB97M-V": 397.0, "PBE0-D3(BJ)": 386.5, "r²SCAN-D4": 376.5, "ωB97M(2)": 412.4, "CCSD(T)": 412.7}, {"member": "Ga(Me-amd)3 (Z = Me-amd, N,N'-dimethylacetamidinato)", "ωB97M-V": 357.1, "PBE0-D3(BJ)": 342.7, "r²SCAN-D4": 332.9, "ωB97M(2)": 364.2}], "agreement": {"margin": 4.0, "all methods": {"on_each_member's_sign": {"agree": 3, "disagree": 0}, "on_each_pair's_order": {"agree": 2, "disagree": 0, "too_close_to_tell": 1}}, "PBE0-D3(BJ) against ωB97M-V": {"on_each_member's_sign": {"agree": 3, "disagree": 0}, "on_each_pair's_order": {"agree": 3, "disagree": 0}, "mean_difference": -11.9, "mean_absolute_difference_as_percent_of_the_mean_size": 3.1, "mean_absolute_difference_in_changes_between_members_as_percent_of_their_mean_size": 8.7}, "r²SCAN-D4 against ωB97M-V": {"on_each_member's_sign": {"agree": 3, "disagree": 0}, "on_each_pair's_order": {"agree": 3, "disagree": 0}, "mean_difference": -21.2, "mean_absolute_difference_as_percent_of_the_mean_size": 5.5, "mean_absolute_difference_in_changes_between_members_as_percent_of_their_mean_size": 11.9}, "ωB97M(2) against ωB97M-V": {"on_each_member's_sign": {"agree": 3, "disagree": 0}, "on_each_pair's_order": {"agree": 2, "disagree": 0, "too_close_to_tell": 1}, "mean_difference": 11.8, "mean_absolute_difference_as_percent_of_the_mean_size": 3.1, "mean_absolute_difference_in_changes_between_members_as_percent_of_their_mean_size": 18.6}, "CCSD(T) against ωB97M-V": {"on_each_member's_sign": {"agree": 2, "disagree": 0}, "on_each_pair's_order": {"agree": 0, "disagree": 0, "too_close_to_tell": 1}, "mean_difference": 14.2, "mean_absolute_difference_as_percent_of_the_mean_size": 3.6, "mean_absolute_difference_in_changes_between_members_as_percent_of_their_mean_size": 62.5}}}]}